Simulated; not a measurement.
{"formula": "Rb2Zr(AsO4)2", "space_group": "P-3", "property": "relaxed structure and formation energy", "method": {"name": "r²SCAN", "program": "dft", "known_error": "On oxides and halides in our tests, it missed measured formation enthalpies by 0.07 eV per atom and volumes by 1% on average. Its competing phases and elements may have used any of our builds. Put on one zero, their energies agreed within 0.13 meV per atom in nine of ten, but about one magnetic run in fifty ended in another state."}, "notes": ["A learned potential took the relaxation's first steps, and DFT finished it. No distortion of lower symmetry was looked for, except any that an order of spins or orbitals brings, so the crystal may be unstable against one.", "The hull is built from a list of measured and predicted phases of these elements, in the same method. Most of those were relaxed by a learned potential and then loosely by DFT, which in a few left the potential's cell as it was.", "In our tests the cohesive energies of 22 transition metals missed by 0.4 eV per atom on average, and a compound carries its elements' errors in proportion.", "A label such as O1 counts that element's sites, in the structure's order.", "The formation energy is relative to bcc Rb, ω-Zr (lower in r²SCAN than its usual form), black As (not its usual form) and O₂ molecules.", "Our list of phases has no other structure of this formula, so none was compared.", "The gap in r²SCAN is typically 20 to 30% too narrow, by our tests."], "values": {"formation_energy_eV_per_atom": -2.182, "energy_above_hull_meV_per_atom": 0, "cohesive_energy_eV_per_atom": 4.92, "band_gap_eV": 5.02, "gap_is_direct": false, "least_direct_gap_eV": 5.05, "density_g_per_cm3": 3.74, "volume_Å3_per_atom": 18.42, "magnetic_order": "none", "dimensions_of_bonding": 3, "is_polar": false, "nearest_neighbours_Å": {"As–O": 1.66, "Zr–O": 2.09, "Rb–O": 2.78}, "neighbours": {"Rb": "7 O (1 at 2.78, 3 at 3.03 and 3 at 3.10 Å)", "Zr": "6 O at 2.09 Å [ZrO₆ octahedron]", "As": "4 O (1 at 1.66 and 3 at 1.69 Å) [AsO₄ tetrahedron]", "O1": "1 As at 1.66 Å and 4 Rb (1 at 2.78 and 3 at 3.10 Å)", "O2": "1 As at 1.69 Å, 1 Zr at 2.09 Å (As–O–Zr 142°) and 1 Rb at 3.03 Å"}, "lowest_mixture_of_other_formulas": [{"formula": "Rb5As3O10", "space_group": "P2_12_12_1", "share_of_atoms": 0.346, "formation_energy_eV_per_atom": -1.782, "structure_is_by_analogy": true}, {"formula": "RbZr2(AsO4)3", "space_group": "R-3c", "share_of_atoms": 0.346, "formation_energy_eV_per_atom": -2.287, "structure_is_from": "the Materials Project"}, {"formula": "RbZrO(AsO4)", "space_group": "Pna2_1", "share_of_atoms": 0.308, "formation_energy_eV_per_atom": -2.489, "structure_is_from": "OQMD"}], "energy_above_that_mixture_meV_per_atom": -8}, "structure": {"cell": {"a": 5.373, "c": 9.581}, "sites": [["Rb", "2d", "1/3", "2/3", 0.3516], ["Zr", "1a", 0, 0, 0], ["As", "2d", "1/3", "2/3", 0.8149], ["O", "2d", "1/3", "2/3", 0.6414], ["O", "6g", 0.0683, 0.3448, 0.8733]], "relaxed_in": "r²SCAN", "before_relaxation": {"source": "a calculated one, made by putting other elements into a structure from the Materials Project or the Crystallography Open Database and relaxing it with the learned potential PET-OMat", "space_group": "P-3", "cell": {"a": 5.489, "c": 9.627}, "sites": [["Rb", "2d", "1/3", "2/3", 0.3499], ["Zr", "1a", 0, 0, 0], ["As", "2d", "1/3", "2/3", 0.8144], ["O", "2d", "1/3", "2/3", 0.6385], ["O", "6g", 0.0753, 0.3419, 0.8732]]}}, "notes_on_the_results": {"notes": ["Through its 6 O, Zr shares corners with 6 As. Through its 4 O, As shares corners with 3 Zr. That count leaves out Rb.", "The relaxed crystal is itself among the listed phases, one built by analogy with a form of Rb₂ZrP₂O₈.", "No moments survive from a start with parallel spins.", "The band gap is indirect, from a point near k = (0.18, −0.09, 0.37) to Γ. The least direct gap lies at Γ. Here k is in the reciprocal axes of the conventional cell."]}, "run_times": {"relaxation_and_ground_state": ["The learned potential PET-MAD, first guess at the structure, which DFT may not use (13 atoms): 15 s on 4 vCPUs (AMD EPYC).", "r²SCAN single point, 2 runs (13 atoms): 13 s (48 k-points, spin-polarised) and 24 s (196 k-points) on 4 vCPUs (Intel Xeon).", "r²SCAN relaxation (13 atoms, 48 k-points, 6 steps): 21 s on 4 vCPUs (Intel Xeon).", "r²SCAN single point with band energies (13 atoms, 48 k-points, bands at 65 k-points): 7 s on 16 vCPUs (Intel Xeon).", "r²SCAN single point with band energies (13 atoms, 48 k-points, bands at 25 k-points): 8 s on 4 vCPUs (Intel Xeon).", "Together these used 7.3 vCPU-minutes."]}}